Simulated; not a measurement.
{"formula": "WCrB2", "space_group": "I4_1md", "property": "magnetic moments under pressure", "method": {"name": "r²SCAN, from cells of slightly less and more volume with the shape and atoms relaxed, at 0 K", "program": "dft", "known_error": "In our tests of r²SCAN on three strongly magnetic metals, the net moment's fall with pressure was within 12% of the measured one in two of them, but three times too small in YFe₂, and in 29 crystals whose d ln m/d ln V was 1 or more, another meta-GGA found no magnetic order in half, and typically differed by a factor of two in the rest."}, "notes": ["The values leave out spin–orbit coupling.", "The remaining notes are on the crystal's structure and ground state.", "r²SCAN puts the magnetic metals Cr, Fe and Co too low in energy beside many of their compounds, so one that has been made can seem unstable, most of all where that element is among its competing phases.", "r²SCAN can give a metal moments that are too large, or that the real one lacks, and can choose the wrong order."], "values": {"log_moment_slope_with_log_volume": 6.55, "hydrostatic_bulk_modulus_GPa": 284}, "structure": {"cell": {"a": 3.045, "c": 16.294}, "sites": [["W", "4a", 0, 0, 0], ["Cr", "4a", 0, 0, 0.3944], ["B", "4a", 0, 0, 0.5441], ["B", "4a", 0, 0, 0.857]], "relaxed_in": "r²SCAN", "starting_structure": "a calculated one from the Open Quantum Materials Database"}, "ground_state": {"method": "r²SCAN", "program": "dft", "energy_above_hull_meV_per_atom": 4, "magnetic_order": "antiferromagnetic"}, "notes_on_the_results": {"notes": ["With 2% less and more volume (steps of 0.02 in ln V), and the shape and atoms relaxed, in the same magnetic order, the pressure changes by +5.98 and −5.40 GPa, which is a bulk modulus of 284 GPa. Each 1% of volume changes a by 0.36% and c by 0.28%.", "The integral of the spin density's size, which is 0.35 μB per atom, changes by −13.07% when squeezed and by +13.15% when stretched, so d ln m/d ln V is 6.55."]}, "run_times": {"this_property": ["r²SCAN relaxation in a fixed cell, 9 runs (16 atoms, 576 k-points, spin-polarised): from 25 s to 2.4 min (both of those: 3 steps) on 16 vCPUs, summing to 13 min."]}}